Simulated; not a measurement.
{"formula": "Fe5Ir7", "space_group": "Cmmm", "property": "relaxed structure and formation energy", "method": {"name": "r²SCAN", "program": "dft", "known_error": "On magnetic metals in our tests, it missed measured formation enthalpies by 0.08 eV per atom and volumes by 2% on average. Its competing phases and elements may have used any of our builds. Put on one zero, their energies agreed within 0.13 meV per atom in nine of ten, but about one magnetic run in fifty ended in another state."}, "notes": ["A learned potential took the relaxation's first steps, and DFT finished it. No distortion of lower symmetry was looked for, except any that an order of spins or orbitals brings, so the crystal may be unstable against one.", "The values with spin–orbit coupling rest on a further run, with no atom moved and the spins started along c. All the others leave it out.", "The hull is built from a list of measured and predicted phases of these elements, in the same method. Most of those were relaxed by a learned potential and then loosely by DFT, which in a few left the potential's cell as it was.", "In our tests the cohesive energies of 22 transition metals missed by 0.4 eV per atom on average, and a compound carries its elements' errors in proportion.", "The states at the Fermi level are averaged over about 0.1 eV.", "A label such as Fe1 counts that element's sites, in the structure's order.", "The formation energy is relative to ferromagnetic bcc Fe and fcc Ir.", "Our list of phases has no other structure of this formula, so none was compared.", "r²SCAN puts the magnetic metals Cr, Fe and Co too low in energy beside many of their compounds, so one that has been made can seem unstable, most of all where that element is among its competing phases. In our tests, the formation energies of CoSb, Co₂P, Zr₂Co, HfCo₂, FeGe, FeSi and Cr₃Si lay about 0.1 to 0.2 eV per atom above measured ones, but those of Pt's alloys with Cr or Fe (CrPt₃, FePt, FePt₃ and Fe₃Pt) lay about as far below.", "r²SCAN can give a metal moments that are too large, or that the real one lacks, and can choose the wrong order."], "structure": {"cell": {"a": 5.392, "b": 15.93, "c": 3.744}, "sites": [["Fe", "2a", 0, 0, 0], ["Fe", "4f", 0.25, 0.25, 0.5], ["Fe", "4i", 0, 0.1659, 0], ["Ir", "2b", 0.5, 0, 0], ["Ir", "4i", 0, 0.3269, 0], ["Ir", "8q", 0.2461, 0.0867, 0.5]], "relaxed_in": "r²SCAN", "before_relaxation": {"source": "a calculated one from the Alexandria database", "space_group": "Cmmm", "cell": {"a": 5.365, "b": 15.979, "c": 3.766}, "sites": [["Fe", "2a", 0, 0, 0], ["Fe", "4f", 0.25, 0.25, 0.5], ["Fe", "4i", 0, 0.1689, 0], ["Ir", "2b", 0.5, 0, 0], ["Ir", "4i", 0, 0.3286, 0], ["Ir", "8q", 0.2439, 0.0864, 0.5]]}}, "values": {"formation_energy_eV_per_atom": -0.06, "energy_above_hull_meV_per_atom": 112, "cohesive_energy_eV_per_atom": 6.16, "band_gap_eV": 0.0, "states_at_fermi_level_per_eV_per_atom": 0.71, "unenhanced_sommerfeld_coefficient_mJ_per_K2_per_mol_of_atoms": 1.67, "density_g_per_cm3": 16.78, "volume_Å3_per_atom": 13.4, "magnetic_order": "ferrimagnetic", "kind_of_order_is_decided_in_this_method": true, "net_moment_μB_per_formula_unit": 2.18, "formation_energy_with_spin_orbit_eV_per_atom": -0.061, "band_gap_with_spin_orbit_eV": 0.0, "states_at_fermi_level_with_spin_orbit_per_eV_per_atom": 0.74, "dimensions_of_bonding": 3, "is_polar": false, "nearest_neighbours_Å": {"Fe–Ir": 2.56, "Fe–Fe": 2.64}, "neighbours": {"Fe1": "2 Fe at 2.64 Å and 10 Ir (8 at 2.68 and 2 at 2.70 Å) [cuboctahedron]", "Fe2": "6 Ir (2 at 2.60 and 4 at 2.61 Å) and 6 Fe (4 at 2.67 and 2 at 2.70 Å) [cuboctahedron]", "Fe3": "7 Ir (1 at 2.56, 4 at 2.62 and 2 at 2.70 Å) and 5 Fe (1 at 2.64 and 4 at 2.67 Å) [cuboctahedron]", "Ir1": "2 Fe at 2.70 Å and 10 Ir (8 at 2.70 and 2 at 2.76 Å) [cuboctahedron]", "Ir2": "7 Fe (1 at 2.56, 4 at 2.61 and 2 at 2.70 Å) and 5 Ir (4 at 2.70 and 1 at 2.76 Å) [cuboctahedron]", "Ir3": "5 Fe (1 at 2.60, 2 at 2.62 and 2 at 2.68 Å) and 7 Ir at 2.65 to 2.76 Å [cuboctahedron]"}, "lowest_mixture_of_other_formulas": [{"formula": "FeIr", "space_group": "Pm-3m", "share_of_atoms": 0.778, "formation_energy_eV_per_atom": -0.2, "structure_is_by_analogy": true}, {"formula": "FeIr7", "space_group": "Fm-3m", "share_of_atoms": 0.222, "formation_energy_eV_per_atom": -0.071, "structure_is_from": "Alexandria"}], "energy_above_that_mixture_meV_per_atom": 112}, "run_times": {"relaxation_and_ground_state": ["The learned potential PET-OMat, first guess at the structure, which DFT may not use (12 atoms): 11 s on 4 vCPUs (Intel Xeon).", "r²SCAN single point, 27 runs: from 7 s (12 atoms, 60 k-points, spin-polarised) to 4.3 min (24 atoms, 144 k-points, spin-polarised, light settings) on 4 vCPUs, summing to 31 min.", "r²SCAN relaxation (12 atoms, 240 k-points, spin-polarised, 6 steps): 33 s on 16 vCPUs (AMD EPYC).", "r²SCAN relaxation (12 atoms, 240 k-points, spin-polarised, 7 steps): 4 s on one H100 GPU.", "r²SCAN relaxation (12 atoms, 240 k-points, spin-polarised, 7 steps): 2.4 min on 4 vCPUs (Intel Xeon Platinum 8488C).", "r²SCAN single point with band energies (12 atoms, 560 k-points, bands at 236 k-points, spin-polarised): 4 s on one H100 GPU.", "r²SCAN single point with density of states (12 atoms, 140 k-points, 1,120-point k-mesh for the density of states, spin-polarised): 44 s on 4 vCPUs (AMD EPYC).", "r²SCAN+SOC single point with density of states (12 atoms, 140 k-points, 1,120-point k-mesh for the density of states): 29 min on 4 vCPUs (Intel Xeon Platinum 8259CL).", "Together these used 4.4 vCPU-hours and 8 s of an H100."]}}